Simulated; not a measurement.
{"formula": "SrGa2Ge", "space_group": "Pnma", "property": "Bader charges", "method": {"name": "r²SCAN, with Bader's analysis of the density", "program": "our DFT code", "known_error": "In our tests on over 100 crystals, our DFT code's and VASP's mean charges of an element differed by 0.01 e in the median, and by about 0.3 e at most, in perchlorates, where our DFT code's match a calculation with all the electrons."}, "notes": ["Sites are numbered by element in the order of the structure's list, and are given only where an element's atoms differ by 0.05 e or more.", "A Bader charge is not an oxidation state: in a salt it's usually smaller, and in an alloy it also counts how the atoms share the space.", "Our own script averages the atoms' charges, and gives any maximum of the density on a bond between two like atoms of a non-metal or metalloid to those atoms.", "Electrons between the atoms, as in an electride, count as an atom's unless the density has a maximum there."], "structure": {"cell": {"a": 7.451, "b": 4.398, "c": 11.182}, "sites": [["Sr", "4c", 0.1293, 0.25, 0.1342], ["Ga", "4c", 0.0378, 0.25, 0.6453], ["Ga", "4c", 0.1838, 0.25, 0.8501], ["Ge", "4c", 0.1526, 0.25, 0.426]], "relaxed_in": "r²SCAN", "starting_structure": "a calculated one from the Alexandria database"}, "values": {"mean_charges_e": {"Sr": 1.36, "Ga": -0.37, "Ge": -0.63}, "charges_of_unlike_sites_e": {"Ga1": -0.19, "Ga2": -0.54}, "mean_basin_volumes_Å3": {"Sr": 19.9, "Ga": 23.1, "Ge": 25.6}}, "ground_state": {"method": "r²SCAN", "program": "our DFT code", "energy_above_hull_meV_per_atom": 92, "magnetic_order": "none"}, "run_times": {"this_property": ["Our DFT code, r²SCAN single point with Bader charges (16 atoms, 240 k-points): 22 s on 16 vCPUs (Intel Xeon)."]}}